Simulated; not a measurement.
{"formula": "Ag2CuAsS4", "space_group": "I-4", "property": "infrared spectrum", "method": {"name": "r²SCAN, from the harmonic vibrations at Γ and the Born charges", "program": "dft", "known_error": "In our tests of r²SCAN on 200 measured infrared and Raman lines of 41 crystals, half of the frequencies were within 1.6% and nine in ten within 7%, soft ones worst, but no intensity was compared with a measurement."}, "notes": ["By symmetry, the optical modes are 3A, seen in Raman spectra alone; and 6B + 6E, seen in both Raman and infrared spectra.", "Only a few kinds of bond are examined in naming a mode's motion, so it may also stretch others.", "The lines are at their harmonic, transverse frequencies. Stability away from Γ wasn't calculated. Intensities are areas, averaged over directions and for a mole of the formula as it's written. A relative one has the largest as 100, and is null where symmetry forbids the line. Brackets give the direction of the field that is absorbed. Only the main shares of the kinetic energy are given.", "The remaining notes are on the crystal's structure and ground state.", "r²SCAN puts Cu's and Ag's filled d levels too high, so such a compound's gap is typically 0.6 to 1.1 eV too narrow, and can close."], "caution": "Some of these results are doubtful; see the notes after them.", "values": {"infrared_active_lines": 12, "strongest_line_cm-1": 347, "its_intensity_km_per_mol": 595, "total_intensity_km_per_mol": 1469, "highest_polar_longitudinal_frequency_cm-1": 363, "lines": [{"frequency_cm-1": 20, "symmetry": "E (⊥ c)", "relative_intensity": 0, "raman_active": true, "kinetic_energy": "Ag 76%, S 15%"}, {"frequency_cm-1": 51, "symmetry": "B (∥ c)", "relative_intensity": 0, "raman_active": true, "kinetic_energy": "Ag 79%, Cu 15%"}, {"frequency_cm-1": 62, "symmetry": "B (∥ c)", "relative_intensity": 0, "raman_active": true, "kinetic_energy": "Ag 60%, Cu 15%, As 15%"}, {"frequency_cm-1": 86, "symmetry": "E (⊥ c)", "relative_intensity": 3, "raman_active": true, "kinetic_energy": "Ag 38%, Cu 37%"}, {"frequency_cm-1": 133, "symmetry": "E (⊥ c)", "relative_intensity": 10, "raman_active": true, "kinetic_energy": "Ag 27%, Cu 27%, As 25%"}, {"frequency_cm-1": 149, "symmetry": "B (∥ c)", "relative_intensity": 5, "raman_active": true, "kinetic_energy": "Cu 48%, S 23%, As 19%"}, {"frequency_cm-1": 214, "symmetry": "E (⊥ c)", "relative_intensity": 11, "raman_active": true, "kinetic_energy": "S 82%"}, {"frequency_cm-1": 218, "symmetry": "B (∥ c)", "relative_intensity": 13, "raman_active": true, "kinetic_energy": "S 79%, As 16%"}, {"frequency_cm-1": 234, "symmetry": "A", "relative_intensity": null, "raman_active": true, "kinetic_energy": "S 100%"}, {"frequency_cm-1": 251, "symmetry": "E (⊥ c)", "relative_intensity": 46, "raman_active": true, "kinetic_energy": "S 75%", "motion": "stretches Cu–S"}, {"frequency_cm-1": 266, "symmetry": "A", "relative_intensity": null, "raman_active": true, "kinetic_energy": "S 100%"}, {"frequency_cm-1": 292, "symmetry": "B (∥ c)", "relative_intensity": 4, "raman_active": true, "kinetic_energy": "S 89%", "motion": "stretches Cu–S"}, {"frequency_cm-1": 327, "symmetry": "A", "relative_intensity": null, "raman_active": true, "kinetic_energy": "S 100%", "motion": "stretches As–S"}, {"frequency_cm-1": 347, "symmetry": "E (⊥ c)", "relative_intensity": 100, "raman_active": true, "kinetic_energy": "S 69%, As 31%", "motion": "stretches As–S"}, {"frequency_cm-1": 350, "symmetry": "B (∥ c)", "relative_intensity": 54, "raman_active": true, "kinetic_energy": "S 67%, As 32%", "motion": "stretches As–S"}]}, "structure": {"cell": {"a": 5.696, "c": 10.343}, "sites": [["Ag", "2a", 0, 0, 0], ["Ag", "2c", 0, 0.5, 0.25], ["Cu", "2b", 0, 0, 0.5], ["As", "2d", 0, 0.5, 0.75], ["S", "8g", 0.2045, 0.7426, 0.6251]], "relaxed_in": "r²SCAN", "starting_structure": "a calculated one from the Alexandria database"}, "ground_state": {"method": "r²SCAN", "program": "dft", "energy_above_hull_meV_per_atom": 13, "magnetic_order": "none"}, "notes_on_the_results": {"notes": ["The Born charges, as means over directions and each element's atoms, are 1.13 for Ag, 0.80 for Cu, 2.93 for As and −1.50 for S. A line's dipole needn't follow from the mean Born charges, since their principal values run from 0.77 to 1.31 for Ag and from −2.48 to −0.88 for S.", "The lowest vibration at Γ, at 20 cm⁻¹, is too near zero to tell whether the crystal would distort."]}, "run_times": {"this_property": ["r²SCAN DFPT Γ-point phonons, permittivity and Born charges with their ground state (8 atoms, 245 k-points, 9×9×9 k-mesh for the density and further k-points of its own for the field's response): 98 s on 16 vCPUs (AMD EPYC)."]}}